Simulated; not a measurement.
{"material": "AlN with B on 12.5% of the cation sites and La on 12.5% of the cation sites, stress-free", "series": ["AlN with 6 B on cation sites and 6 X on cation sites, in a cell of 48 formula units, stress-free: the element X changes", "AlN with n B on cation sites and n La on cation sites, in a cell of 48 formula units, stress-free: the number n changes", "AlN with 6 X on cation sites and 6 La on cation sites, in a cell of 48 formula units, stress-free: the element X changes"], "method": "Plane-wave PAW DFT in our DFT code, with static nuclei, in a neutral periodic cell of 48 formula units, Al36B6La6N48. Structures were searched with the learned potential PET-MAD, which also proposed the steps, and relaxed on r²SCAN+rVV10's forces at the k-point (¼, ¼, ¼). Values in r²SCAN, PBEsol and LDA are each relaxed again in that functional, on its own lattice, and HSE06's are single points on the r²SCAN+rVV10 structures. Energies, gaps and charges are taken on four k-points that include Γ, after a search for lower electronic states, which also tries spin in the main method, and in the others if the gap is narrow. A gap is between the last filled and the first empty level there, a defect's included. The smooth cutoff is centred at 570 eV, or 510 eV in HSE06. The cell's size and c/a are free, and it keeps its hexagonal or cubic shape. The cations are in one fixed quasi-random arrangement. Coordinations are Hoppe's effective ones, with their weighted bond lengths. The layered structure is the wurtzite's own cell, relaxed with each column's mean buckling held at zero, so it needn't be a minimum. Rock salt and zinc blende have a quasi-random arrangement of their own. Two cells' levels are lined up by the mean electrostatic potential at their N atoms. There is no vibrational, surface or interface energy.", "known_errors": ["The checks against measurements give mean differences, for r²SCAN+rVV10 unless another method is named. Our marks were set beforehand. A value's is in brackets, and changes between compositions or stresses have to be within 50% of their size, with 80% going the right way.", "The lattice constant a, against AlScN and GaScN films: 0.8% off on 13 values (mark 1%); the changes are 31% off; 9 of 9 go the right way. This met our marks.", "The ratio c/a, against AlScN, AlBN, GaScN and ZnMgO films: 0.9% off on 20 values (mark 1.5%); the changes are 33% off; 12 of 12 go the right way. This met our marks.", "The HSE06 gap, against AlScN, AlBN, AlYN and ZnMgO films: 12% off on 13 values (mark 10%); the changes are 39% off; 7 of 8 go the right way. This missed our marks.", "The dopant's share past which rock salt is lower than wurtzite, against where it first appears in films: 33% off on 4 values (mark 25%). This missed our marks. It's 49% against 35 to 40% in AlScN, 37% against 58% in ZnMgO, and 19% against 30% in AlCrN.", "Other dopants weren't checked, nor the effects of vacancies or strain.", "VASP's r²SCAN+rVV10 differs by 1% on 7 energies (of 339 meV per formula unit on average).", "In undoped crystals, on 33 energies (of 350 meV per formula unit on average), the differences from the RPA are 3% for r²SCAN+rVV10, 5% for r²SCAN, 9% for PBEsol, 6% for LDA and 4% for HSE06.", "A doped cell's stress-free phases are searched twice, the second time harder. So a lower form may remain.", "Another quasi-random arrangement of the dopants changed 36 energies between phases by 5% on average, and 27 meV per formula unit at most."], "energy_over_the_wurtzite_phase_meV_per_formula_unit": {"zinc blende": {"r²SCAN+rVV10": 38.1, "r²SCAN": 42.5, "PBEsol": 31.6, "LDA": 29.2, "HSE06": 44.7, "methods_agree_on_the_sign": "yes"}}, "lowest_of_these": {"r²SCAN+rVV10": "wurtzite", "r²SCAN": "wurtzite", "PBEsol": "wurtzite", "LDA": "wurtzite", "HSE06": "wurtzite"}, "changes": {"from": "AlN, stress-free", "the zinc blende phase's energy over the wurtzite phase's, in meV per formula unit": {"r²SCAN+rVV10": -9.8, "r²SCAN": -5.8, "PBEsol": -12.9, "LDA": -15.9, "HSE06": -7.6, "methods_agree_on_the_sign": "yes"}, "the wurtzite phase's gap, in eV": {"r²SCAN+rVV10": -2.14, "r²SCAN": -2.16, "PBEsol": -1.81, "LDA": -2.04, "HSE06": -2.13, "methods_agree_on_the_sign": "yes"}, "the wurtzite phase's last filled and first empty levels, in eV": {"HSE06": [1.03, -1.11]}}, "phases": {"wurtzite": {"search": "PET-MAD relaxed 51 starts, of which 50 kept this phase, and r²SCAN+rVV10 refined 2.", "r²SCAN+rVV10": {"a_A": 3.203, "c_A": 5.044, "c_over_a": 1.575, "mean_u": 0.3797, "least_and_most_buckling_of_a_column_A": [0.28, 0.88], "volume_per_cation_site_A3": 22.41, "by_element": {"Al": {"coordination": 3.9, "bond_A": 1.902, "bader_charge_e": 2.49}, "La": {"coordination": 4.0, "bond_A": 2.352, "bader_charge_e": 1.83}, "B": {"coordination": 3.0, "bond_A": 1.495, "bader_charge_e": 2.26}, "N": {"coordination": 2.8, "bond_A": 1.781, "bader_charge_e": -2.38}}}, "r²SCAN": {"a_A": 3.212, "c_A": 5.049}, "PBEsol": {"a_A": 3.206, "c_A": 5.045}, "LDA": {"a_A": 3.176, "c_A": 5.01}, "gap_eV": {"r²SCAN+rVV10": 2.75, "r²SCAN": 2.74, "PBEsol": 2.3, "LDA": 2.38, "HSE06": 3.5}}, "layered hexagonal (held flat)": {"not_found": "In r²SCAN+rVV10 it distorted past our own limit of 0.40 Å rms. It ended 0.59 Å rms from that lattice's sites. That end lies at +275.2 meV per formula unit from the wurtzite phase."}, "rock salt": {"search": "PET-MAD relaxed 27 starts, of which 0 kept this phase, and r²SCAN+rVV10 refined 2.", "not_found": "In r²SCAN+rVV10 it distorted past our own limit of 0.40 Å rms. It ended 0.71 Å rms from that lattice's sites. That end lies at +298.0 meV per formula unit from the wurtzite phase."}, "zinc blende": {"search": "PET-MAD relaxed 51 starts, of which 51 kept this phase, and r²SCAN+rVV10 refined 3.", "r²SCAN+rVV10": {"a_A": 4.45, "volume_per_cation_site_A3": 22.03, "by_element": {"Al": {"coordination": 3.9, "bond_A": 1.904, "bader_charge_e": 2.48}, "La": {"coordination": 4.2, "bond_A": 2.356, "bader_charge_e": 1.81}, "B": {"coordination": 3.1, "bond_A": 1.53, "bader_charge_e": 2.23}, "N": {"coordination": 2.8, "bond_A": 1.788, "bader_charge_e": -2.37}}}, "r²SCAN": {"a_A": 4.458}, "PBEsol": {"a_A": 4.452}, "LDA": {"a_A": 4.416}, "gap_eV": {"r²SCAN+rVV10": 2.59, "r²SCAN": 2.61, "PBEsol": 2.07, "LDA": 2.09, "HSE06": 3.32}, "last_filled_and_first_empty_levels'_shifts_from_the_wurtzite_phase_eV": {"HSE06": [0.09, -0.09]}}}, "r²SCAN+rVV10_structure_of_the_wurtzite_phase": {"cell_A": [[9.608, 0.0, 0.0], [0.0, 11.095, 0.0], [0.0, 0.0, 10.089]], "fractional_positions": {"Al": "0.9979 0.0152 0.9932; 0.1608 0.2391 0.9844; 0.9979 0.1611 0.2429; 0.1736 0.4041 0.2274; 0.9845 0.0053 0.4988; 0.1345 0.2487 0.4919; 0.9872 0.1698 0.7452; 0.1364 0.4028 0.7616; 0.0127 0.5111 0.9894; 0.0106 0.6772 0.2637; 0.1753 0.9427 0.2729; 0.9867 0.4932 0.5116; 0.1695 0.7669 0.4870; 0.0037 0.6755 0.7426; 0.1452 0.9280 0.7208; 0.3267 0.1621 0.2630; 0.5087 0.3923 0.2565; 0.4972 0.2243 0.5070; 0.3466 0.4851 0.9798; 0.5009 0.7720 0.9687; 0.4894 0.9292 0.2364; 0.4993 0.7473 0.5216; 0.4760 0.9180 0.7345; 0.8353 0.2453 0.9963; 0.6735 0.1502 0.2573; 0.6680 0.9791 0.4932; 0.8188 0.2411 0.5126; 0.6629 0.1413 0.7490; 0.8269 0.4112 0.7550; 0.6704 0.5091 0.9989; 0.8427 0.7541 0.9895; 0.8558 0.9175 0.2393; 0.6596 0.4891 0.5266; 0.8339 0.7436 0.5147; 0.6729 0.6708 0.7504; 0.8233 0.9185 0.7523", "La": "0.1891 0.7779 0.0146; 0.4881 0.2208 0.9942; 0.3400 0.6474 0.2484; 0.3198 0.4791 0.5296; 0.8532 0.4235 0.2536; 0.6630 0.7014 0.2555", "B": "0.2957 0.0022 0.9162; 0.2748 0.0432 0.5204; 0.3600 0.1342 0.7427; 0.5256 0.4684 0.7870; 0.3986 0.6461 0.7862; 0.7270 0.0138 0.0161", "N": "0.0121 0.0030 0.1826; 0.1635 0.2392 0.1770; 0.9777 0.1637 0.4322; 0.1199 0.4014 0.4098; 0.9751 0.0098 0.6844; 0.1304 0.2638 0.6729; 0.9949 0.1735 0.9325; 0.1720 0.4071 0.9374; 0.0576 0.5337 0.1685; 0.1574 0.7796 0.2755; 0.9805 0.6513 0.4452; 0.1722 0.9583 0.4621; 0.9988 0.5041 0.6988; 0.1396 0.7709 0.6713; 0.9947 0.6673 0.9250; 0.1523 0.9533 0.9084; 0.3294 0.0108 0.1988; 0.5043 0.2267 0.2271; 0.3107 0.1615 0.4542; 0.5211 0.3907 0.4470; 0.3155 0.0203 0.6619; 0.4825 0.2012 0.7008; 0.3004 0.1356 0.8836; 0.5223 0.4256 0.9211; 0.3491 0.4451 0.1665; 0.4754 0.7867 0.1453; 0.3358 0.6765 0.4740; 0.5330 0.8849 0.4149; 0.3932 0.5206 0.7381; 0.4910 0.7438 0.7185; 0.3637 0.6530 0.9262; 0.4176 0.9235 0.9085; 0.6869 0.9952 0.1628; 0.8302 0.2265 0.1814; 0.6672 0.1457 0.4478; 0.8220 0.4083 0.4870; 0.6547 0.9801 0.6844; 0.8131 0.2436 0.7019; 0.6989 0.1266 0.9400; 0.8400 0.4171 0.9523; 0.6401 0.4981 0.1818; 0.8743 0.7611 0.1715; 0.6629 0.6550 0.4917; 0.8411 0.9043 0.4313; 0.6592 0.4972 0.7181; 0.8318 0.7555 0.7001; 0.6729 0.6789 0.9434; 0.8276 0.9270 0.9468"}}, "run_times": ["one phase's search with PET-MAD, and its r²SCAN+rVV10 relaxations in our DFT code, 6 runs (96 atoms): 166 to 528 s each on 8 vCPUs (AMD EPYC, AMD EPYC 9755, Intel Xeon, Intel Xeon 6975P-C).", "one route's r²SCAN+rVV10 relaxations and elastic bands in our DFT code, with starts and steps from PET-MAD (96 atoms): 4,646 s on 8 vCPUs (AMD EPYC 9755).", "r²SCAN+rVV10 single points in our DFT code, with a search for lower electronic states and Bader charges (96 atoms): 576 s on 8 vCPUs (AMD EPYC 9755).", "the phases, bands and saddle relaxed again in r²SCAN, in our DFT code, with steps from PET-MAD (96 atoms): 2,921 s on 8 vCPUs (AMD EPYC 9755).", "r²SCAN single points in our DFT code, with a search for lower electronic states (96 atoms): 94 s on 8 vCPUs (AMD EPYC 9755).", "the phases, bands and saddle relaxed again in PBEsol, in our DFT code, with steps from PET-MAD (96 atoms): 2,855 s on 8 vCPUs (AMD EPYC 9755).", "PBEsol single points in our DFT code, with a search for lower electronic states (96 atoms): 53 s on 8 vCPUs (AMD EPYC 9755).", "the phases, bands and saddle relaxed again in LDA, in our DFT code, with steps from PET-MAD (96 atoms): 2,401 s on 8 vCPUs (AMD EPYC 9755).", "LDA single points in our DFT code, with a search for lower electronic states (96 atoms): 62 s on 8 vCPUs (AMD EPYC 9755).", "HSE06 single points in our DFT code, with a search for lower electronic states (96 atoms): 25 s on one H100."]}